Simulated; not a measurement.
{"formula": "Sr2CuTaO6", "space_group": "C2/m", "property": "effective masses", "method": {"name": "r²SCAN without spin–orbit coupling or phonons, as the bare bands' conductivity masses, averaged over each edge's carriers at 300 K", "program": "The DFT code and BoltzTraP2 26.3.1", "known_error": "We have no test on the edges of a gap that may lie between d levels, whose masses depend strongly on the functional."}, "notes": ["A carrier's mass is the harmonic mean over directions.", "The distance to the next band is the least at one k-point, among the states within 0.1 eV of the edge.", "Values are capped at 50 mₑ. A heavier mass is only rough, and the interpolation's noise can make it far too light.", "Coordinates of k are in the reciprocal axes of the conventional cell.", "The remaining notes are on the crystal's structure and ground state.", "In our tests on oxides and fluorides of Cu or Ag that is beyond divalent, the gap in r²SCAN was typically 45 to 65% narrower than HSE06's, which may itself be too wide."], "caution": "Some of these results are doubtful; see the notes after them.", "values": {"electron_mass_mₑ": 0.69, "electron_masses_by_direction_mₑ": {"along c": 0.4, "along b": 0.54, "normal to the bc plane": "over 50"}, "electron_density_of_states_mass_mₑ": 2.2, "effective_density_of_conduction_states_at_300_K_per_cm3": 8e+19, "conduction_bottom_at": "Γ", "distance_to_the_next_conduction_band_eV": 4.08, "hole_mass_mₑ": 1.3, "hole_masses_by_direction_mₑ": {"at 2° from the normal to the bc plane": 0.58, "at 2° from c": 3.8, "along b": 4.4}, "hole_density_of_states_mass_mₑ": 4.6, "effective_density_of_valence_states_at_300_K_per_cm3": 2.5e+20, "valence_top_at": "zone-boundary point k = (0, 0, 0.5)", "distance_to_the_next_valence_band_eV": 0.08}, "structure": {"cell": {"a": 10.465, "b": 5.33, "c": 5.331, "beta": 120.96}, "sites": [["Sr", "4i", 0.2502, 0, 0.7323], ["Cu", "2a", 0, 0, 0], ["Ta", "2d", 0, 0.5, 0.5], ["O", "4i", 0.2856, 0, 0.2241], ["O", "8j", 0.0386, 0.2404, 0.2777]], "relaxed_in": "r²SCAN", "starting_structure": "a calculated one from the Alexandria database"}, "ground_state": {"method": "r²SCAN", "program": "dft", "energy_above_hull_meV_per_atom": 63, "magnetic_order": "none"}, "notes_on_the_results": {"notes": ["Electrons, whose edge lies at Γ: 0.40 mₑ along c, 0.54 along b and 69 normal to the bc plane, with a harmonic mean of 0.69. Their density-of-states mass, with all bands and valleys, is 2.16 mₑ. At the edge's own wavevector, the next band lies 4.18 eV higher. Among the states within 0.1 eV of the edge, that vertical distance falls to about 4.08 eV.", "HSE06 puts the conduction bottom at zone-boundary point k = (1, 0, 0), so the electrons' masses may differ from these.", "HSE06 puts the valence top at zone-boundary point k = (1, 0, 0), so the holes' masses may differ from these.", "The gap of these bands, 0.52 eV, is well under HSE06's with spin–orbit coupling, 1.64, but HSE06 can overstate the gaps of such compounds, so either may be the nearer."]}, "run_times": {"this_property": ["r²SCAN single point with band energies, 5 runs (10 atoms, 180 k-points): from 8 s (bands at 121 k-points) to 16 s (bands at 320 k-points) on 16 vCPUs (AMD EPYC), summing to 51 s.", "BoltzTraP2, band interpolation and Boltzmann transport (10 atoms, 4 bands, 643 irreducible k-points): 9 s on 4 vCPUs (AMD EPYC).", "Together these used 14 vCPU-minutes."]}}